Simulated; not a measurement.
{"formula": "TlNbOBr4", "space_group": "C2", "property": "Seebeck coefficient against doping and temperature", "of": {"carriers": "holes"}, "method": {"name": "Boltzmann equation at a constant relaxation time, on r²SCAN's bands with spin–orbit coupling and without rVV10", "program": "The DFT code and BoltzTraP2 26.3.1", "known_error": "In our only tests with gaps over 1 eV in r²SCAN, on three oxides and TiCoSb, whose gaps reach 2.2 eV, it fell short of all 14 measured coefficients, typically by a third."}, "notes": ["BoltzTraP2 interpolated the bands from 441 k-points that symmetry leaves distinct, and misses further points near the edges by about 1 meV.", "Each mass is that of one parabolic band with as many holes and the same conductivity or Seebeck coefficient.", "The values without an axis are for grains of all orientations side by side. In so low a symmetry the axes are the conductivity's principal ones, which are found anew at each doping and temperature.", "While one sign of carrier conducts, the coefficient depends on how the relaxation time changes with energy, and not on its length. The second set of values has scattering in proportion to the density of states, which in doped crystals missed measurements by more, nearly always falling short, and sometimes had the wrong sign.", "Doping only moves the Fermi level in the static crystal's bands, which is crude at 10²¹ per cm³. Phonon drag and polarons are left out, and whether the crystal can be so doped or so heated isn't calculated.", "The remaining notes are on the crystal's structure and ground state.", "The gap of a halide in r²SCAN+rVV10 is typically 25 to 35% too narrow, by our tests."], "caution": "Some of these results are doubtful; see the notes after them.", "values": {"net_doping_per_cm3": [1e+18, 1e+19, 1e+20, 1e+21], "seebeck_coefficient_microvolt_per_K": {"300 K": [469, 275, 113, 47], "600 K": [578, 381, 200, 83], "900 K": [639, 451, 261, 110]}, "seebeck_coefficient_with_scattering_by_density_of_states_microvolt_per_K": {"300 K": [406, 215, 61, 0], "600 K": [500, 304, 122, 17], "900 K": [557, 364, 174, 37]}, "seebeck_coefficient_by_axis_microvolt_per_K": {"best conducting": {"300 K": [471, 277, 116, 50], "600 K": [582, 386, 205, 87], "900 K": [645, 456, 266, 112]}, "second": {"300 K": [468, 274, 109, 57], "600 K": [564, 366, 181, 93], "900 K": [620, 424, 232, 118]}, "third": {"300 K": [460, 266, 104, 12], "600 K": [570, 373, 195, 41], "900 K": [631, 450, 263, 80]}}, "conductivity_over_relaxation_time_1e18_per_ohm_m_s": {"300 K": [0.041, 0.4, 3.6, 24], "600 K": [0.034, 0.34, 3.2, 23], "900 K": [0.029, 0.28, 2.7, 20]}, "conductivity_over_relaxation_time_by_axis_1e18_per_ohm_m_s": {"best conducting": {"300 K": [0.084, 0.84, 7.7, 54], "600 K": [0.073, 0.73, 6.9, 52], "900 K": [0.063, 0.62, 6.0, 47]}, "second": {"300 K": [0.02, 0.2, 1.7, 9.2], "600 K": [0.016, 0.16, 1.4, 9.0], "900 K": [0.012, 0.12, 1.1, 8.3]}, "third": {"300 K": [0.018, 0.17, 1.5, 8.0], "600 K": [0.014, 0.14, 1.2, 7.0], "900 K": [0.012, 0.11, 1.1, 6.3]}}, "undoped_seebeck_coefficient_microvolt_per_K": {"600 K": 171, "900 K": 150}, "undoped_seebeck_coefficient_with_scattering_by_density_of_states_microvolt_per_K": {"600 K": 670, "900 K": 399}, "undoped_seebeck_coefficient_by_axis_microvolt_per_K": {"best conducting": {"600 K": 143, "900 K": 148}, "second": {"600 K": -209, "900 K": -134}, "third": {"600 K": 1133, "900 K": 755}}, "undoped_conductivity_over_relaxation_time_1e18_per_ohm_m_s": {"600 K": 4.4e-05, "900 K": 0.0041}, "undoped_conductivity_over_relaxation_time_by_axis_1e18_per_ohm_m_s": {"best conducting": {"600 K": 9.6e-05, "900 K": 0.0089}, "second": {"600 K": 2.4e-05, "900 K": 0.0022}, "third": {"600 K": 1.2e-05, "900 K": 0.0011}}, "undoped_carriers_of_each_sign_per_cm3": {"600 K": 760000000000000.0, "900 K": 8.4e+16}, "fermi_level_below_the_valence_band_top_eV": {"300 K": [-0.08, -0.01, 0.08, 0.28], "600 K": [-0.22, -0.09, 0.04, 0.27], "900 K": [-0.39, -0.21, -0.02, 0.24]}, "conductivity_mass_in_electron_masses": {"300 K": [0.69, 0.7, 0.78, 1.2], "600 K": [0.82, 0.83, 0.89, 1.3], "900 K": [0.98, 0.99, 1.0, 1.4]}, "seebeck_mass_in_electron_masses": {"300 K": [0.83, 0.83, 0.9, 1.6], "600 K": [0.96, 0.97, 1.0, 1.4], "900 K": [1.1, 1.1, 1.2, 1.3]}, "highest_power_factor_over_relaxation_time_1e10_W_per_m_K2_s": {"300 K": 5.2, "600 K": 16, "900 K": 26}, "doping_at_that_power_factor_per_cm3": {"300 K": 1e+21, "600 K": 7e+20, "900 K": 6e+20}, "seebeck_coefficient_at_that_power_factor_microvolt_per_K": {"300 K": 47, "600 K": 99, "900 K": 143}, "with_a_coefficient_of_at_least_100_microvolt_per_K": {"highest_power_factor_over_relaxation_time_1e10_W_per_m_K2_s": {"300 K": 4.7, "600 K": 16}, "doping_at_that_power_factor_per_cm3": {"300 K": 8e+19, "600 K": 6e+20}, "seebeck_coefficient_at_that_power_factor_microvolt_per_K": {"300 K": 128, "600 K": 101}}, "gap_of_these_bands_eV": 1.25}, "structure": {"cell": {"a": 13.062, "b": 3.97, "c": 7.656, "beta": 107.62}, "sites": [["Tl", "2a", 0, 0, 0], ["Nb", "2b", 0, 0.5547, 0.5], ["O", "2b", 0, 0.9997, 0.5], ["Br", "4c", 0.1421, 0.4896, 0.3358], ["Br", "4c", 0.1467, 0.4902, 0.8084]], "relaxed_in": "r²SCAN+rVV10", "starting_structure": "a calculated one from the Materials Project"}, "ground_state": {"method": "r²SCAN+rVV10", "program": "dft", "energy_above_hull_meV_per_atom": 0, "magnetic_order": "none"}, "notes_on_the_results": {"notes": ["The bands have a gap of 1.25 eV, against a gap of 1.31 eV without spin–orbit coupling.", "Within 0.3 eV of their top, the valence bands have maxima at the zone-boundary point k = (0, 0, 0.5) (one valley). Here k is in the reciprocal axes of the conventional cell. Valleys with a barrier of under 15 meV between them count as one.", "The undoped values hang on the gap, and the coefficient above all on the assumption that electrons and holes have the same relaxation time. At 600 and 900 K they hold only for a perfect crystal, since a real one's defects can outnumber so few carriers. At 600 K the coefficient can be tens of μV/K off, since the sums count no state over 18 kT from the Fermi level. At 300 K the gap is too wide for the sums to give them.", "The highest power factor is sought among the dopings of 10¹⁷ to 10²¹ per cm³ that give the coefficient the carriers' own sign, and leave the Fermi level within 0.5 eV of the gap. At 300 K it is still rising at one of those limits. At 300 and 600 K its coefficient is under 100 μV/K in size, so the carriers' own conduction of heat would leave a poor thermoelectric."]}, "run_times": {"this_property": ["r²SCAN single point, 2 runs (7 atoms): 7 s (60 k-points) and 18 s (225 k-points) on 4 vCPUs (AMD EPYC).", "r²SCAN single point with band energies, 2 runs (7 atoms, 60 k-points): 8 s (bands at 12 k-points) and 17 s (bands at 88 k-points) on 4 vCPUs (AMD EPYC).", "r²SCAN+SOC single point with band energies, 3 runs (7 atoms, 60 k-points): from 9 s (bands at 64 k-points) to 24 s (bands at 194 k-points) on 16 vCPUs (AMD EPYC), summing to 53 s.", "BoltzTraP2, band interpolation and Boltzmann transport (7 atoms, 16 bands, 441 irreducible k-points): 8 s on 4 vCPUs (AMD EPYC).", "BoltzTraP2, band interpolation and search for valleys (7 atoms, 16 bands, 441 irreducible k-points): 4 s on 4 vCPUs (AMD EPYC).", "Together these used 18 vCPU-minutes."]}}